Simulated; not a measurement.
{"formula": "SrBi2S4", "space_group": "Cmcm", "property": "spin–orbit splittings at the band edges", "method": {"name": "r²SCAN with spin–orbit coupling", "program": "dft", "known_error": "In our tests on 11 semiconductors with no atom heavier than tellurium, r²SCAN's split-off energies were typically 5% under the measured ones (in Carrier and Wei, arXiv:cond-mat/0403409), while its gaps are usually too narrow, and its spin splittings have had only one test against measurement (Sakano et al., arXiv:1205.3005)."}, "notes": ["The bands, and so the gap, were made self-consistent with spin–orbit coupling, with no atom moved.", "The crystal has an inversion, which with time reversal keeps every level twofold, so no band's spins are split.", "Coordinates of k are in the reciprocal axes of the conventional cell.", "The remaining notes are on the crystal's structure and ground state.", "The ground state's two gaps alone don't show whether spin–orbit coupling has inverted the bands.", "Without spin–orbit coupling, the gap in r²SCAN+rVV10 of a compound of Pb, Bi or Po can be far wider than the real one, as it is in PbTe and Bi₂Te₃.", "With spin–orbit coupling a gap in r²SCAN+rVV10 is usually too narrow, unless the bands are inverted, so it needn't be nearer the real one than the gap without."], "caution": "The crystal's structure or ground state is in some doubt; see the notes after the results.", "values": {"r²SCAN_gap_without_the_coupling_eV": 1.3, "r²SCAN_gap_with_the_coupling_eV": 0.53, "valence_top_at": "zone-boundary point k = (0, 1, 0)", "conduction_bottom_at": "zone-boundary point k = (0, 1, 0)", "valence_spin_splitting_meV": 0, "valence_spin_splitting_coefficient_α_eV_Å": 0, "conduction_spin_splitting_meV": 0, "conduction_spin_splitting_coefficient_α_eV_Å": 0}, "structure": {"cell": {"a": 4.02, "b": 13.28, "c": 13.633}, "sites": [["Sr", "4c", 0, 0.114, 0.25], ["Bi", "8f", 0, 0.3662, 0.0719], ["S", "4a", 0, 0, 0], ["S", "4c", 0, 0.4552, 0.25], ["S", "8f", 0, 0.272, 0.6184]], "relaxed_in": "r²SCAN+rVV10", "starting_structure": "a calculated one from the Alexandria database"}, "ground_state": {"method": "r²SCAN+rVV10", "program": "dft", "energy_above_hull_meV_per_atom": 21, "magnetic_order": "none"}, "notes_on_the_results": {"notes": ["Without the coupling, the conduction edge at the zone-boundary point k = (0, 1, 0) has three levels within 791 meV. With it, the second pair of levels there lies 552 meV higher than the first, and the third 1.64 eV higher. The closest fit to one threefold level has a split-off energy of 1.21 eV, with the reverse of the coupling's sign in p orbitals. That doesn't count as a value, since levels so far apart may be unrelated, and fit by chance.", "Without the coupling, the valence edge isn't a threefold level that lies clear of the other bands, so it gets no split-off energy.", "The remaining notes are on the crystal's structure and ground state.", "Another structure of this formula, one built by analogy with a form of PbBi₂S₄, in space group Pnma, lies 20 meV per atom below the crystal."]}, "run_times": {"this_property": ["r²SCAN single point, 2 runs (14 atoms): 11 s (24 k-points) and 17 s (108 k-points) on 4 vCPUs (AMD EPYC).", "r²SCAN single point with band energies (14 atoms, 24 k-points, bands at 61 k-points): 6 s on 16 vCPUs (AMD EPYC).", "r²SCAN single point with band energies (14 atoms, 24 k-points, bands at 33 k-points): 16 s on 4 vCPUs (AMD EPYC).", "r²SCAN+SOC single point with band energies (14 atoms, 24 k-points, with a search for the band edges over many further k-points): 13 s on 16 vCPUs (AMD EPYC).", "Together these used 8.0 vCPU-minutes."]}}